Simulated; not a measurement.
{"formula": "Ag8Au3", "space_group": "C2/m", "property": "Bader charges", "method": {"name": "r²SCAN, with Bader's analysis of the density", "program": "our DFT code", "known_error": "In our tests on over 100 crystals, our DFT code's and VASP's mean charges of an element differed by 0.01 e in the median, and by about 0.3 e at most, in perchlorates, where our DFT code's match a calculation with all the electrons."}, "notes": ["A Bader charge is not an oxidation state: in a salt it's usually smaller, and in an alloy it also counts how the atoms share the space.", "Our own script averages the atoms' charges, and gives any maximum of the density on a bond between two like atoms of a non-metal or metalloid to those atoms.", "Electrons between the atoms, as in an electride, count as an atom's unless the density has a maximum there.", "The values leave out spin–orbit coupling."], "values": {"mean_charges_e": {"Ag": 0.13, "Au": -0.34}, "mean_basin_volumes_Å3": {"Ag": 16.4, "Au": 19.8}}, "structure": {"cell": {"a": 9.186, "b": 4.111, "c": 10.48, "beta": 105.44}, "sites": [["Ag", "4i", 0.1816, 0, 0.2727], ["Ag", "4i", 0.2724, 0, 0.9086], ["Ag", "4i", 0.3638, 0, 0.5455], ["Ag", "4i", 0.4544, 0, 0.1815], ["Au", "2a", 0, 0, 0], ["Au", "4i", 0.0916, 0, 0.6366]], "relaxed_in": "r²SCAN", "starting_structure": "a calculated one from the Alexandria database"}, "ground_state": {"method": "r²SCAN", "program": "our DFT code", "energy_above_hull_meV_per_atom": 1, "magnetic_order": "none"}, "run_times": {"this_property": ["Our DFT code, r²SCAN single point with Bader charges (11 atoms, 540 k-points): 16 s on 16 vCPUs (AMD EPYC)."]}}